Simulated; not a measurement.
{"formula": "Rb3Y2PuSe6", "space_group": "C2/m", "property": "Bader charges", "method": {"name": "r²SCAN+rVV10, with Bader's analysis of the density", "program": "our DFT code", "known_error": "In our tests on over 100 crystals, our DFT code's and VASP's mean charges of an element differed by 0.01 e in the median, and by about 0.3 e at most, in perchlorates, where our DFT code's match a calculation with all the electrons."}, "notes": ["A Bader charge is not an oxidation state: in a salt it's usually smaller, and in an alloy it also counts how the atoms share the space.", "Our own script averages the atoms' charges, and gives any maximum of the density on a bond between two like atoms of a non-metal or metalloid to those atoms.", "The values leave out spin–orbit coupling.", "The remaining notes are on the crystal's structure and ground state.", "A partly filled 5f shell has several states in r²SCAN, and a calculation can end in one that is up to 0.1 eV per atom above the lowest, with another gap and another ranking of the magnetic orders.", "r²SCAN puts the filled 5f levels of plutonium too high and the empty ones too low, so the real gap may be much wider than r²SCAN's.", "With spin–orbit coupling a gap in r²SCAN+rVV10 is usually too narrow, so it needn't be nearer the real one than the gap without.", "r²SCAN+rVV10 can choose the wrong magnetic order, or give one to a crystal that really has none."], "caution": "The crystal's structure or ground state is in some doubt; see the notes after the results.", "values": {"mean_charges_e": {"Rb": 0.79, "Y": 1.98, "Pu": 1.75, "Se": -1.34}, "mean_basin_volumes_Å3": {"Rb": 28.3, "Y": 15.5, "Pu": 21.8, "Se": 38.5}}, "structure": {"cell": {"a": 7.362, "b": 12.703, "c": 8.254, "beta": 107.27}, "sites": [["Rb", "2a", 0, 0, 0], ["Rb", "4g", 0, 0.3342, 0], ["Y", "4h", 0, 0.1667, 0.5], ["Pu", "2d", 0, 0.5, 0.5], ["Se", "4i", 0.227, 0, 0.6982], ["Se", "8j", 0.2356, 0.3309, 0.6983]], "relaxed_in": "r²SCAN+rVV10", "starting_structure": "a calculated one from the Alexandria database"}, "ground_state": {"method": "r²SCAN+rVV10", "program": "our DFT code", "energy_above_hull_meV_per_atom": 0, "magnetic_order": "ferromagnetic", "kind_of_order_is_decided_in_this_method": false}, "notes_on_the_results": {"notes": ["The remaining notes are on the crystal's structure and ground state.", "The ground state's moments on plutonium are the spins alone, without the orbital moments that spin–orbit coupling brings. The real moments on plutonium, and their order, may be quite different, or they may vanish.", "The magnetic order is undecided, since the lowest states are too close to rank with confidence."]}, "run_times": {"this_property": ["Our DFT code, r²SCAN+rVV10 single point with Bader charges (12 atoms, 128 k-points, spin-polarised): 86 s on 16 vCPUs (Intel Xeon)."]}}